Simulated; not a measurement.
{"formula": "Mn7SiO12", "space_group": "I4_1/acd", "property": "the elastic constants, and the bulk, shear and Young's moduli", "method": {"name": "small strains, starting from the crystal as relaxed in revPBE+D3", "program": "our DFT code", "run_in": "revPBE+D3", "as_run": ["Our DFT code strained the relaxed crystal, in revPBE+D3."], "in_general": "The cell is strained slightly along each independent direction, its atoms are relaxed, and the elastic constants are read from the stresses, in the ground state's own method and magnetic order. The moduli are Hill's means for a dense polycrystal at 0 K. They say how a perfect crystal gives at first, and nothing of when it yields or breaks. Our DFT code, VASP or ABINIT gives the forces and stresses, and our own scripts fit the constants to them. Outside our DFT code they also relax the atoms, and they correct VASP's stress for its cutoff."}, "notes": ["Our DFT code strained the relaxed crystal, in revPBE+D3."], "caution": "Some of these results are doubtful; see the notes after them.", "values": {"bulk_modulus_in_GPa": null, "shear_modulus_in_GPa": null, "Young's_modulus_in_GPa": null}, "structure": {"origin_choice": 2, "cell": {"a": 9.558, "c": 18.731}, "sites": [["Mn", "8b", 0, 0.25, 0.125], ["Mn", "16c", 0, 0, 0], ["Mn", "16e", 0.0345, 0, 0.25], ["Mn", "16f", 0.2329, 0.4829, 0.125], ["Si", "8a", 0, 0.25, 0.375], ["O", "32g", 0.0703, 0.132, 0.9268], ["O", "32g", 0.0955, 0.098, 0.692], ["O", "32g", 0.1466, 0.0699, 0.056]], "relaxed_in": "revPBE+D3", "starting_structure": "a measured one from the Crystallography Open Database"}, "notes_on_the_results": {"notes": ["Stiffness: no reliable result. The energy jumps in a strained cell, as it does where the electrons end in another state, so the stresses give no reliable elastic constants.", "A linear fit to the stresses all the same gives, in GPa, C₁₁ = 527, C₁₂ = 416, C₁₃ = 457, C₃₃ = 645, C₄₄ = 77.6, C₆₆ = 107 (atoms relaxed under strains of about 1%, x along a and y in the plane of a and b, averaged over magnetic domains). Hill's mean of those gives a bulk modulus of 477 GPa and a shear modulus of 75.3 GPa. These numbers may be far off, and don't count as results."], "on_the_method": {"caveats": ["D3's coefficients change steeply with this crystal's size, which may have given it a false cell, energy, modulus or magnetic order."]}}, "run_times": {"this_calculation": ["Our DFT code, revPBE+D3 relaxation in a fixed cell for the elastic constants, unconverged, 3 runs (80 atoms, 5×5×5 k-mesh, spin-polarised, 30 steps): 3.8 to 5.7 h each on 32 vCPUs, summing to 15 h.", "Our DFT code, revPBE+D3 relaxation in a fixed cell for the elastic constants, unconverged, 2 runs (80 atoms, 5×5×5 k-mesh, spin-polarised, 30 steps): 18 h each on 16 vCPUs (Intel Xeon).", "Our DFT code, revPBE+D3 single point for the elastic constants, 3 runs (80 atoms, 5×5×5 k-mesh, spin-polarised): 17 to 22 min each on 32 vCPUs, summing to 59 min.", "Our DFT code, revPBE+D3 single point for the elastic constants, 3 runs (80 atoms, 5×5×5 k-mesh, spin-polarised): 28 to 66 min each on 16 vCPUs (Intel Xeon), summing to 2.7 h.", "Our DFT code, revPBE+D3 relaxation in a fixed cell for the elastic constants (80 atoms, 5×5×5 k-mesh, spin-polarised, 19 steps): 4.1 h on 32 vCPUs (Intel Xeon).", "Our DFT code, revPBE+D3 relaxation in a fixed cell for the elastic constants (80 atoms, 5×5×5 k-mesh, spin-polarised, 6 steps): 2.9 h on 16 vCPUs (Intel Xeon).", "Together these used 1302 vCPU-hours."]}}